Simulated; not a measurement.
{"formula": "La21V8C12Bi7", "space_group": "Fm-3m", "property": "magnetic moments under pressure", "method": {"name": "r²SCAN, from cells of slightly less and more volume with the shape and atoms relaxed, at 0 K", "program": "dft", "known_error": "In our tests of r²SCAN on three strongly magnetic metals, the net moment's fall with pressure was within 12% of the measured one in two of them, but three times too small in YFe₂, and in 29 crystals whose d ln m/d ln V was 1 or more, another meta-GGA found no magnetic order in half, and typically differed by a factor of two in the rest."}, "notes": ["The values leave out spin–orbit coupling.", "The remaining notes are on the crystal's structure and ground state.", "r²SCAN can give a metal moments that are too large, or that the real one lacks, and can choose the wrong order."], "caution": "Some of these results are doubtful; see the notes after them.", "structure": {"cell": {"a": 16.809}, "sites": [["La", "4a", 0, 0, 0], ["La", "32f", 0.1368, 0.1368, 0.1368], ["La", "48i", 0.5, 0.1706, 0.1706], ["V", "32f", 0.3049, 0.3049, 0.3049], ["C", "48g", 0.104, 0.25, 0.25], ["Bi", "4b", 0.5, 0.5, 0.5], ["Bi", "24e", 0.2073, 0, 0]], "relaxed_in": "r²SCAN", "starting_structure": "a guess, made by putting other elements into another crystal's structure, and relaxing or resizing it with learned potentials"}, "values": {"log_moment_slope_with_log_volume": 1.21, "hydrostatic_bulk_modulus_GPa": 60.9}, "ground_state": {"method": "r²SCAN", "program": "dft", "energy_above_hull_meV_per_atom": 0, "magnetic_order": "antiferromagnetic"}, "notes_on_the_results": {"notes": ["With 2% less and more volume (steps of 0.02 in ln V), and the shape and atoms relaxed, in the same magnetic order, the pressure changes by +1.26 and −1.17 GPa, which is a bulk modulus of 60.9 GPa.", "The integral of the spin density's size, which is 0.22 μB per atom, changes by −2.43% when squeezed and by +2.42% when stretched, so d ln m/d ln V is 1.21.", "Its elastic constants didn't settle whether the structure is mechanically stable, and these results are for it with its symmetry kept."]}, "run_times": {"this_property": ["r²SCAN relaxation in a fixed cell, 3 runs (48 atoms, 5×5×5 k-mesh, spin-polarised): from 79 s (1 step) to 7.9 min (5 steps) on 16 vCPUs, summing to 13 min."]}}